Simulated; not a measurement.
{"formula": "KAgAlF6", "space_group": "C2", "property": "effective masses", "method": {"name": "r²SCAN without spin–orbit coupling or phonons, as the bare bands' conductivity masses, averaged over each edge's carriers at 300 K", "program": "The DFT code and BoltzTraP2 26.3.1"}, "notes": ["A carrier's mass is the harmonic mean over directions.", "The distance to the next band is the least at one k-point, among the states within 0.1 eV of the edge.", "A density-of-states mass is that of one band with both spins which would hold as many carriers.", "The moments are held in their order, which a real crystal may have lost at 300 K. Another order, even of nearly the same energy, can halve or double a heavy mass.", "Values are capped at 50 mₑ. A heavier mass is only rough, and the interpolation's noise can make it far too light.", "Coordinates of k are in the reciprocal axes of the conventional cell.", "The remaining notes are on the crystal's structure and ground state.", "r²SCAN can choose the wrong magnetic order, or give one to a crystal that really has none."], "caution": "Some of these results are doubtful; see the notes after them.", "values": {"electron_mass_mₑ": 16, "electron_masses_by_direction_mₑ": {"along b": 8.6, "at 8° from the normal to the bc plane": 16, "at 8° from c": "over 50"}, "electron_density_of_states_mass_mₑ": 7.6, "effective_density_of_conduction_states_at_300_K_per_cm3": 5.3e+20, "conduction_bottom_at": "zone-boundary point k = (0, 1, 0.5)", "distance_to_the_next_conduction_band_of_its_spin_eV": "over 5", "distance_to_the_conduction_bottom_of_the_other_spin_eV": 4.38, "hole_mass_mₑ": 9.3, "hole_masses_by_direction_mₑ": {"at 3° from a": 4.1, "along b": 16, "at 3° from the normal to the ab plane": "over 50"}, "hole_density_of_states_mass_mₑ": 6.3, "effective_density_of_valence_states_at_300_K_per_cm3": 3.9e+20, "valence_top_at": "zone-boundary point k = (0, 0, 0.5)", "distance_to_the_next_valence_band_of_its_spin_eV": 1.04, "distance_to_the_valence_top_of_the_other_spin_eV": 0.33}, "structure": {"cell": {"a": 5.608, "b": 9.224, "c": 5.477, "beta": 91.62}, "sites": [["K", "2a", 0, 0, 0], ["Ag", "2b", 0, 0.6702, 0.5], ["Al", "2b", 0, 0.3336, 0.5], ["F", "4c", 0.1203, 0.4828, 0.6926], ["F", "4c", 0.1273, 0.2065, 0.7056], ["F", "4c", 0.2195, 0.834, 0.6692]], "relaxed_in": "r²SCAN", "starting_structure": "a calculated one from the Alexandria database"}, "ground_state": {"method": "r²SCAN", "program": "dft", "energy_above_hull_meV_per_atom": 51, "magnetic_order": "ferromagnetic", "kind_of_order_is_decided_in_this_method": false}, "notes_on_the_results": {"notes": ["Electrons, whose edge lies at the zone-boundary point k = (0, 1, 0.5): 8.62 mₑ along b, 16.2 at 8° from the normal to the bc plane and 69 at 8° from c, with a harmonic mean of 15.6. Their density-of-states mass, that of one band with both spins which would hold as many carriers as all their valleys do, is 7.62 mₑ. At the edge's own wavevector, the next band of its spin lies 6.91 eV higher. Among the states within 0.1 eV of the edge, that vertical distance falls to about 5.04 eV. The other spin's edge lies about 4.38 eV higher.", "Holes, whose edge lies at the zone-boundary point k = (0, 0, 0.5): 4.07 mₑ at 3° from a, 15.8 along b and 83 at 3° from the normal to the ab plane, with a harmonic mean of 9.33. Their density-of-states mass, that of one band with both spins which would hold as many carriers as all their valleys do, is 6.28 mₑ. At the edge's own wavevector, the next band of its spin lies 1.34 eV lower. Among the states within 0.1 eV of the edge, that vertical distance falls to about 1.04 eV. The other spin's edge lies about 0.33 eV lower.", "The gap of these bands, 0.77 eV, is well under HSE06's, 2.57, so their edges may be other states than the real ones, or have other shapes.", "The remaining notes are on the crystal's structure and ground state.", "The magnetic order is undecided, since the lowest states are too close to rank with confidence.", "Without a U, the gap in r²SCAN of a compound with moments on an open d shell can be several times too narrow."], "on_the_method": {"known_error": "We have no test on magnets or on bands as narrow as its electrons' and holes', whose masses depend strongly on the functional, and whose real carriers often hop as small polarons."}}, "run_times": {"this_property": ["r²SCAN single point with band energies, 4 runs (9 atoms, 288 k-points, spin-polarised): from 8 s (bands at 116 k-points) to 55 s (bands at 320 k-points) on 16 vCPUs, summing to 2.0 min.", "BoltzTraP2, band interpolation and Boltzmann transport (9 atoms, 4 bands, 283 irreducible k-points): 5 s on 4 vCPUs (AMD EPYC).", "Together these used 32 vCPU-minutes."]}}